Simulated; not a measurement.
{"formula": "GdMgZn2", "space_group": "Fm-3m", "property": "Bader charges", "method": {"name": "r²SCAN, with Bader's analysis of the density", "program": "our DFT code", "known_error": "In our tests on over 100 crystals, our DFT code's and VASP's mean charges of an element differed by 0.01 e in the median, and by about 0.3 e at most, in perchlorates, where our DFT code's match a calculation with all the electrons."}, "notes": ["A Bader charge is not an oxidation state: in a salt it's usually smaller, and in an alloy it also counts how the atoms share the space.", "Our own script averages the atoms' charges, and gives any maximum of the density on a bond between two like atoms of a non-metal or metalloid to those atoms.", "Electrons between the atoms, as in an electride, count as an atom's unless the density has a maximum there.", "The remaining notes are on the crystal's structure and ground state.", "r²SCAN can choose the wrong magnetic order in a metal."], "caution": "The crystal's structure or ground state is in some doubt; see the notes after the results.", "structure": {"cell": {"a": 6.826}, "sites": [["Gd", "4a", 0, 0, 0], ["Mg", "4b", 0.5, 0.5, 0.5], ["Zn", "8c", 0.25, 0.25, 0.25]], "relaxed_in": "r²SCAN", "starting_structure": "a calculated one from the Materials Project"}, "values": {"mean_charges_e": {"Gd": 1.26, "Mg": 1.5, "Zn": -1.38}, "mean_basin_volumes_Å3": {"Gd": 19.1, "Mg": 6.9, "Zn": 26.8}}, "ground_state": {"method": "r²SCAN", "program": "our DFT code", "energy_above_hull_meV_per_atom": 0, "magnetic_order": "antiferromagnetic"}, "notes_on_the_results": {"notes": ["The remaining notes are on the crystal's structure and ground state.", "In its magnetic order, a distortion strains the crystal by up to 0.3% and shifts atoms by up to 0.01 Å, which is averaged out in the structure that is given."]}, "run_times": {"this_property": ["Our DFT code, r²SCAN single point with Bader charges (8 atoms, 500 k-points, spin-polarised): 50 s on 4 vCPUs (Intel Xeon)."]}}